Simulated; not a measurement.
{"formula": "MgSnSb2", "space_group": "I-42d", "property": "point defect", "of": {"defect": "Mg on Sn's site"}, "method": {"name": "DD-RSH-CAM supercell at one k-point, with the atoms held where r²SCAN+rVV10 left them after a search in PBEsol, and corrected for its size", "program": "VASP 6.6.1, with our DFT code for the band gap and the permittivities, and pydefect 0.10.1 for the correction", "known_error": "This sort of defect wasn't checked systematically, but donors' levels deeper than 0.1 eV were 0.4 eV from measured ones on average, and anion vacancies' 0.2 eV."}, "notes": ["Charges from 0 to −2 were calculated, in a supercell of 48 atoms whose images lie 12.2 Å apart. There, at one mean-value k-point, away from Γ, VASP relaxed eight defect structures with PBEsol, and then, with r²SCAN+rVV10, the best at each charge that the defect held. A relaxation stops, often at its first step in the second functional, once it is predicted to gain under 4 meV more in the first or 8 meV in the second, and that gain is counted. One that runs out of steps may have up to 50 meV left. The size correction (after Kumagai and Oba) uses a static permittivity of 13.3 to 14.1 by axis.", "This Mg has no valence electron left to give once the defect's charge is −2, so at 0 the further holes are on the host's atoms. Only the nearest neighbours are listed, so longer bonds may be left out.", "The remaining notes are on the crystal's structure and ground state.", "Without spin–orbit coupling, a narrow gap in r²SCAN+rVV10 of a compound of Sb, Te, Hg or Tl can be too wide as well as too narrow.", "With spin–orbit coupling a gap in r²SCAN+rVV10 is usually too narrow, so it needn't be nearer the real one than the gap without."], "caution": "Some of these results are doubtful; see the notes after them.", "values": {"host_band_gap_eV": 1.12, "stable_charges": [0, -1, -2], "further_charges_may_be_stable": true, "transition_levels": [{"charges": "0/-1", "above_valence_band_eV": null, "below_conduction_band_eV": null}, {"charges": "-1/-2", "above_valence_band_eV": null, "below_conduction_band_eV": null}]}, "structure": {"cell": {"a": 6.538, "c": 12.842}, "sites": [["Mg", "4a", 0, 0, 0], ["Sn", "4b", 0, 0, 0.5], ["Sb", "8d", 0.249, 0.25, 0.125]], "relaxed_in": "r²SCAN+rVV10", "starting_structure": "a calculated one, made by putting other elements into a structure from the Materials Project or the Crystallography Open Database and relaxing it with the learned potential PET-OMat"}, "ground_state": {"method": "r²SCAN+rVV10", "program": "our DFT code", "energy_above_hull_meV_per_atom": 22, "magnetic_order": "none"}, "notes_on_the_results": {"notes": ["VASP then ran DD-RSH-CAM on three of the defect's structures and on the perfect cell, with the atoms held. Those are the states that were stable in r²SCAN or might become so, and the hybrid hasn't tested any other charge. The valence-band top is the perfect cell's highest level, moved by r²SCAN's step from its k-point to the true top, and the gap of 1.1 eV is DD-RSH-CAM's by our DFT code. These values leave out spin–orbit coupling, which narrows the ground state's gap by 0.18 eV. DD-RSH-CAM's share of exact exchange falls from 100% at short range to 8% at long range, which is the inverse of the crystal's electronic permittivity, and is half way between at 0.4 Å.", "A carrier is widely spread in the hybrid. In so small a cell its exchange with itself and the size correction then make its level too deep, so that isn't settled. In our tests such acceptors came out 0.15 to 0.35 eV deeper than measured.", "As the Fermi level rises through the gap, the defect's charge goes from 0 to −1, then −2. (0/−1) isn't settled, and came out 0.17 eV above the valence-band top and 0.95 eV below the conduction-band bottom. (−1/−2) isn't settled, and came out 0.45 eV above the valence-band top and 0.67 eV below the conduction-band bottom. No positive state was found to be stable in the gap.", "Counting from the valence-band top, the study from r²SCAN+rVV10's energies, in HSE06's gap of 1.0 eV, has (0/−1) not settled; (−1/−2) at 0.28 eV. That puts (−1/−2) 0.74 eV below HSE06's conduction-band bottom.", "At a charge of −2, it has 4 Sb at 2.77 Å, where Sn had 4 Sb at 2.82 Å. At a charge of −1, with one unpaired electron and 33% of the atoms' spin on two Sb, it has 4 Sb at 2.76 to 2.81 Å, where Sn had 4 Sb at 2.82 Å. At a charge of 0, it has 4 Sb at 2.75 to 2.84 Å, where Sn had 4 Sb at 2.82 Å.", "At a charge of 0 and −1 a carrier has a wide orbital, which in so small a cell gains up to 0.13 eV too much by exchange with itself, so it may be bound that much less.", "No run was made at a positive charge, since the search stops where PBEsol shows no level of the defect's own for more holes, so such a state isn't ruled out."]}, "run_times": {"this_property": ["Our DFT code, r²SCAN DFPT permittivity and Born charges with their ground state (8 atoms, 75 k-points, further k-points of its own for the field's response): 1.8 min on 4 vCPUs (Intel Xeon 6975P-C).", "Our DFT code, RPA@r²SCAN dielectric matrix at one q-point with its ground state (8 atoms, 4 k-points, 1,145 empty bands, 150 eV screening cutoff): 41 s on 16 vCPUs (Intel Xeon).", "Our DFT code, DD-RSH-CAM single point (8 atoms, 75 k-points): 77 s on 16 vCPUs (Intel Xeon).", "Our DFT code, DD-RSH-CAM's screened stand-in single point with band energies (8 atoms, 75 k-points, bands at 2 k-points): 1.9 min on 16 vCPUs (Intel Xeon).", "Our DFT code, r²SCAN single point, 2 runs (8 atoms): 6 s (32 k-points) and 10 s (147 k-points) on 4 vCPUs.", "Our DFT code, r²SCAN single point with band energies, 3 runs (8 atoms, 75 k-points): from 5 s (bands at 4 k-points) to 23 s (bands at 61 k-points) on 4 vCPUs, summing to 37 s.", "Our DFT code, HSE06 single point with band energies (8 atoms, 75 k-points, bands at 2 k-points): 45 s on 16 vCPUs (AMD EPYC).", "Our DFT code, r²SCAN DFPT Γ-point phonons, permittivity and Born charges with their ground state (8 atoms, 75 k-points, further k-points of its own for the field's response): 1.9 min on 4 vCPUs (AMD EPYC 9R45).", "pydefect, finite-size charge corrections, 9 runs: 2 to 3 s each on 4 vCPUs, summing to 22 s.", "Its runs, timed or not, include those on the perfect crystal, and the semilocal search for the defect's structures."]}}